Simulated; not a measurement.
{"formula": "AgCrF6", "space_group": "P-1", "property": "Bader charges", "method": {"name": "r²SCAN+U+rVV10 (U = 1 eV on Cr), with Bader's analysis of the density", "program": "our DFT code", "known_error": "In our tests on over 100 crystals, our DFT code's and VASP's mean charges of an element differed by 0.01 e in the median, and by about 0.3 e at most, in perchlorates, where our DFT code's match a calculation with all the electrons."}, "notes": ["A Bader charge is not an oxidation state: in a salt it's usually smaller, and in an alloy it also counts how the atoms share the space.", "Our own script averages the atoms' charges, and gives any maximum of the density on a bond between two like atoms of a non-metal or metalloid to those atoms.", "The remaining notes are on the crystal's structure and ground state.", "r²SCAN+U+rVV10 can choose the wrong magnetic order, or give one to a crystal that really has none.", "With a U, an order of the d orbitals can distort a crystal far more than it really does."], "caution": "The crystal's structure or ground state is in some doubt; see the notes after the results.", "values": {"mean_charges_e": {"Ag": 1.34, "Cr": 2.34, "F": -0.61}, "mean_basin_volumes_Å3": {"Ag": 14.8, "Cr": 6.3, "F": 13.0}}, "structure": {"cell": {"a": 4.845, "b": 4.95, "c": 5.362, "alpha": 113.64, "beta": 91.51, "gamma": 118.93}, "sites": [["Ag", "1a", 0, 0, 0], ["Cr", "1f", 0.5, 0, 0.5], ["F", "2i", 0.1284, 0.5903, 0.2852], ["F", "2i", 0.2753, 0.1542, 0.7207], ["F", "2i", 0.4389, 0.1729, 0.2652]], "relaxed_in": "r²SCAN+U+rVV10 (U = 1 eV on Cr)", "starting_structure": "a calculated one from the Alexandria database"}, "ground_state": {"method": "r²SCAN+U+rVV10", "program": "our DFT code", "energy_above_hull_meV_per_atom": 0, "magnetic_order": "ferrimagnetic"}, "notes_on_the_results": {"notes": ["The remaining notes are on the crystal's structure and ground state.", "The crystal's relaxation began in space group C2/m with 8 atoms in the primitive cell, and didn't keep that symmetry.", "The crystal has moments on Ag, which has no U, and in our tests on such compounds the gap in r²SCAN+U+rVV10 was typically a third of HSE06's."]}, "run_times": {"this_property": ["Our DFT code, r²SCAN+U+rVV10 single point with Bader charges (8 atoms, 432 k-points, spin-polarised): 32 s on 16 vCPUs (AMD EPYC)."]}}